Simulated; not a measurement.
{"formula": "Ir7Pt", "space_group": "Fm-3m", "property": "Mössbauer parameters", "of": {"nucleus": "193Ir"}, "method": {"name": "r²SCAN", "program": "dft", "known_error": "These runs use's own PAW data, which differ from the ground state's."}, "notes": ["Spin–orbit coupling is left out, which can move the gradients at and beside Ir and Pt. In our tests it moved some heavy elements' by next to nothing, and Bi's in Bi₂Se₃ by over half."], "caution": "Some of these results are doubtful; see the notes after them.", "structure": {"cell": {"a": 7.71}, "sites": [["Ir", "4a", 0, 0, 0], ["Ir", "24d", 0, 0.25, 0.25], ["Pt", "4b", 0.5, 0.5, 0.5]], "relaxed_in": "r²SCAN", "starting_structure": "a calculated one from the Alexandria database"}, "values": {"sites": {"Ir1": {"isomer_shift_mm_per_s": 0.05, "quadrupole_splitting_mm_per_s": 0}, "Ir2": {"isomer_shift_mm_per_s": -0.11, "quadrupole_splitting_mm_per_s": -0.29}}, "mean_isomer_shift_mm_per_s": -0.09}, "ground_state": {"method": "r²SCAN", "program": "dft", "energy_above_hull_meV_per_atom": 53, "magnetic_order": "none"}, "notes_on_the_results": {"notes": ["The parameters are for atoms at rest. Velocities are for the γ ray of 73 keV. The splitting has the sign of eQVzz, for the ground level's tabulated quadrupole moment Q of +751 mb (Stone, IAEA, INDC(NDS)-0833, 2021). A site's number counts its element's sites in the structure's order.", "At Ir2, a coarser mesh of k-points changes the quadrupole splitting by 0.09 mm/s.", "So its gradient, in 10²¹ V/m², isn't given as a value: Vzz = −1.80 along ⟨100⟩ and η = 0.47.", "By Löwdin's projections in the DFT code, Ir1's d orbitals hold 7.86 electrons; Ir2's d orbitals hold 7.88 electrons, and dxy + dx²−y² − (dxz + dyz)/2 − dz² is +0.01, with z along the axis of Vzz. These counts move charge from anions to cations, so they compare only between sites with like neighbours, and to about 0.03 electron. A positive imbalance makes Vzz more positive, but uneven p orbitals, which aren't counted, often outweigh it.", "The isomer shift is against Ir metal, from the density at the nucleus by a straight line that is fitted to the measured shifts of 7 sites. So few sites make the known error itself unsure, and five of them are complex ions, which we calculated in salts of our own choice."]}, "run_times": {"this_property": ["r²SCAN single point with electric field gradients (8 atoms, 15×15×15 k-mesh): 48 s on 4 vCPUs (Intel Xeon).", "r²SCAN single point with electric field gradients on a coarser k-mesh as a check (8 atoms, 12×12×12 k-mesh): 14 s on 4 vCPUs (Intel Xeon).", "r²SCAN single point (8 atoms, 9×9×9 k-mesh): 10 s on 4 vCPUs (AMD EPYC).", "Together these used 4.8 vCPU-minutes."]}}